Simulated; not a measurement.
{"material": "C2/m CuAl(11-2) on Pm-3n W(110)", "family": "joints between two conductors", "design": {"substrate": "W Pm-3n", "film": "CuAl", "fit": 1}, "method": "One abrupt interface between two stoichiometric slabs in vacuum, at 0 K, with the film strained to the substrate. Indices are on the axes of each space group's standard setting. Each crystal was relaxed beforehand in r²SCAN+rVV10 in VASP. The learned potential PET-MAD ranked its faces and endings, and with D3 chose the arrangement, and but for magnetic metals and some other magnets set the film's thinning and inner displacements and each slab's far face, which DFT holds as they are. r²SCAN+rVV10 in our DFT code (PAW, 480 eV, dipole correction) relaxed up to 6 Å on each side of the interface, and the same atoms of each slab alone, for up to three pairs of endings. The values are those of the pair with the highest work of separation less the cost of its two cuts, which is the potential's less what the bare slabs gain in DFT.", "check_against_measurements": {"summary": "The works were compared with published values for 30 pairs. The 6 pairs of solid elements, whose values rest on estimated surface energies, were 0.27 J/m² off (root mean square), but the 24 of a metal on a carbide, nitride or boride, mostly measured as liquid drops and then raised by 28% (the median by which the solid metals' calculated surface energies exceed their liquids' measured surface tensions), were 1.3 J/m² too high on average, and their differences hardly beat predicting none (1.15 against 1.26 J/m²). The work functions of 41 faces, nearly all of elements, were 0.31 eV off, and 0.11 eV too low on average. Works between other compounds, and the distance, are unchecked. About a fifth of the library was added after this comparison: most of its magnets, ordered alloys and semimetals, every crystal of over 24 atoms, and those with Pr, Nd or a noble gas.", "properties": {"work of separation": {"bar": "missed, with an error in a change of 1.18 J/m², against a bar of 0.45 and 1.44 for predicting no change", "least_change_taken_as_resolved": "1.45 J/m²"}, "contact potential": {"bar": "missed, with an error in a change of 0.41 eV, against a bar of 0.30 and 0.82 for predicting no change", "least_change_taken_as_resolved": "0.45 eV"}}}, "warnings": ["Nothing tests how far the two crystals would react in time, or whether this interface could be grown. Other faces, endings or oxygen contents can give very different values."], "caution": "Some of these results are doubtful; see the notes after them.", "substrate": {"formula": "W", "space_group": "Pm-3n", "lattice_lengths_A": [5.037, 5.037, 5.037], "face": "(110)", "cells_in_the_ending": 1, "outer_planes_before_relaxing": "W, W₂ at 0.9 Å, W₂ at 1.8 Å, W₂ at 2.7 Å (the cut goes through a plane of W₂, and leaves it partly filled, with W)", "bare_work_function_eV": 4.13}, "film": {"formula": "CuAl", "space_group": "C2/m", "lattice_lengths_A": [11.932, 4.062, 6.834], "face": "(11-2)", "cells_in_the_ending": 1, "outer_planes_before_relaxing": "Cu, CuAl at 0.6 Å, CuAl₂ at 1.1 Å, CuAl at 1.5 Å", "on_the_relaxed_bare_face": "each element's outermost atom lies at a depth of 0.0 Å for Cu and 0.4 Å for Al", "note": "The lattice lengths are the unstrained crystal's, and the bare levels the strained film's.", "bare_work_function_eV": 4.39}, "fit": "2 cells of CuAl(11-2) on 3 of W(110), with [132] along [1-11], in 107.6 Å² and 196 atoms; the film is strained by +2.2% and −2.1% in the plane and +0.1% along its normal", "values": {"work_of_separation_J_per_m2": 4.67, "shortest_distance_across_A": 2.52, "contact_potential_eV": 0.26}, "standard_errors": {}, "definitions": {"work_of_separation_J_per_m2": "The energy to part the interface into two relaxed slabs, with the film still strained.", "shortest_distance_across_A": "The shortest distance between an atom of the substrate and one of the film.", "contact_potential_eV": "The film's work function less the substrate's, on the bare faces that join."}, "search": ["the learned potential PET-MAD, with D3's dispersion, relaxed 126 placings of 6 pairs of endings, and has a work of separation of 4.90 J/m² for this one", "W ends, before relaxing and in one cell of its face, in W, W₂ at 0.9 Å, W₂ at 1.8 Å, W₂ at 2.7 Å (the cut goes through a plane of W₂, and leaves it partly filled, with W)", "CuAl ends, before relaxing and in one cell of its face, in Cu, CuAl at 0.6 Å, CuAl₂ at 1.1 Å, CuAl at 1.5 Å"], "other_endings": ["in the same DFT with CuAl ending in Cu, Cu at 0.6 Å, CuAl at 1.1 Å, CuAl₂ at 1.7 Å, which ranks 0.20 J/m² behind: contact potential +0.11 eV and work of separation 4.63 J/m², with a bare work function of 4.24 eV for CuAl and Cu–W nearest across (its joined cell's furthest atom, of Cu, moved 2.49 Å; less sure, for a rearranged joined cell)", "in the same DFT with CuAl ending in CuAl, CuAl₂ at 0.6 Å, CuAl at 0.9 Å, CuAl at 1.4 Å, which ranks 0.26 J/m² behind: contact potential +0.25 eV and work of separation 4.40 J/m², with a bare work function of 4.39 eV for CuAl and Cu–W nearest across (its joined cell's furthest atom, of Al, moved 2.23 Å; less sure, for a rearranged joined cell and the start of a reaction or of mixing)"], "bonding": "shortest distance across 2.52 Å (Cu–W, the film's atom first); contacts within 1.17 times their covalent radii and 0.7 Å of both atoms' shortest: Cu–W 26.9 per nm² at 2.52–3.24 Å, Al–W 34.4 per nm² at 2.55–3.09 Å", "structure": {"cell_A": [[5.037, 7.123, 0.0], [-10.074, 7.123, 0.0], [0.0, 0.0, 40.32]], "symbols": "W W W W W W W W W W W W W W W W W W W W W W W W W W W W W W W W W W W W W W W W W W W W W W W W W W W W W W W W W W W W W W W W W W W W W W W W W W W W W W W W W W W W W W W W W W W W W W W W Cu Al Al Cu Al Cu Al Al Cu Cu Cu Al Al Cu Al Cu Al Al Cu Cu Cu Al Al Cu Al Cu Al Al Cu Cu Cu Al Al Cu Al Cu Al Al Cu Cu Cu Al Al Cu Al Cu Al Al Cu Cu Cu Al Al Cu Al Cu Al Al Cu Cu Cu Al Al Cu Al Cu Al Al Cu Cu Cu Al Al Cu Al Cu Al Al Cu Cu Cu Al Al Cu Al Cu Al Al Cu Cu Cu Al Al Cu Al Cu Al Al Cu Cu", "substrate_atoms": 96, "positions_from_the_learned_potential_A": [[-5.03, 6.94, 7.23], [-7.54, 6.5, 7.91], [-5.03, 11.38, 8.09], [-3.77, 8.88, 8.93], [-1.25, 8.88, 8.93], [-2.52, 11.57, 9.51], [-5.03, 13.32, 9.63], [-5.04, 10.67, 10.61], [-2.52, 7.1, 10.58], [-2.52, 9.83, 11.45], [-5.04, 7.99, 11.47], [-3.78, 12.46, 12.32], [-6.3, 5.33, 12.32], [-2.52, 8.01, 13.22], [-5.04, 9.79, 13.22], [-5.04, 7.12, 14.12], [-2.52, 10.69, 14.12], [-7.56, 6.23, 15.01], [-5.04, 11.58, 15.01], [-3.77, 8.9, 15.91], [-1.26, 8.91, 15.91], [-2.52, 11.57, 16.79], [-5.03, 13.36, 16.75], [-5.04, 10.68, 17.67], [-2.52, 7.12, 17.67], [-2.51, 9.76, 18.59], [-5.01, 8.02, 18.59], [-3.77, 12.47, 19.36], [-6.3, 5.36, 19.41], [-2.51, 7.94, 20.38], [-5.09, 9.89, 20.3], [-2.5, 10.63, 21.08], [-5.03, 14.07, 7.23], [2.53, 6.5, 7.91], [0.01, 4.25, 8.09], [-8.81, 8.88, 8.93], [-6.29, 8.88, 8.93], [2.52, 4.45, 9.51], [0.0, 6.2, 9.63], [0.0, 3.55, 10.61], [-7.55, 7.1, 10.58], [-7.56, 9.83, 11.45], [-0.0, 0.86, 11.47], [1.26, 5.33, 12.32], [-6.3, 12.46, 12.32], [-7.56, 8.01, 13.22], [-0.0, 2.67, 13.22], [0.0, 0.0, 14.12], [2.52, 3.56, 14.12], [2.52, 6.23, 15.01], [0.0, 4.45, 15.01], [1.26, 1.79, 15.9], [-6.29, 8.91, 15.91], [2.52, 4.45, 16.78], [-0.01, 6.26, 16.78], [0.0, 3.58, 17.66], [-7.54, 7.16, 17.68], [-7.54, 9.82, 18.61], [0.02, 0.9, 18.51], [1.22, 5.38, 19.37], [3.78, 5.36, 19.39], [-7.47, 8.02, 20.35], [0.1, 2.72, 20.26], [2.48, 3.93, 21.28], [0.01, 6.94, 7.23], [-2.51, 6.5, 7.91], [-5.03, 4.25, 8.09], [1.27, 8.88, 8.93], [-1.25, 1.75, 8.93], [-2.52, 4.45, 9.51], [-5.03, 6.2, 9.63], [0.0, 10.67, 10.61], [2.52, 7.1, 10.58], [-2.52, 2.7, 11.45], [-0.0, 7.99, 11.47], [-3.78, 5.33, 12.32], [-1.26, 5.33, 12.32], [2.52, 8.01, 13.22], [-0.0, 9.79, 13.22], [0.0, 7.12, 14.12], [-2.52, 3.56, 14.12], [-2.52, 6.23, 15.01], [-5.04, 4.45, 15.01], [1.26, 8.9, 15.9], [-1.25, 1.78, 15.89], [-2.53, 4.44, 16.78], [-5.05, 6.25, 16.77], [-0.01, 10.67, 17.68], [2.52, 7.12, 17.63], [-2.51, 2.6, 18.55], [-0.01, 8.03, 18.66], [-3.82, 5.33, 19.36], [-1.3, 5.33, 19.39], [2.49, 7.78, 20.36], [0.05, 9.94, 20.41], [-2.43, 3.25, 21.05], [0.8, 5.77, 33.09], [1.64, 8.05, 32.76], [-0.73, 3.94, 32.69], [-0.89, 1.17, 32.66], [3.13, 5.84, 32.76], [1.82, 3.66, 32.39], [-8.45, 8.3, 32.32], [-5.83, 10.61, 31.91], [-4.83, 13.36, 31.81], [-2.38, 2.7, 31.36], [0.06, 2.6, 30.73], [0.97, 5.18, 30.62], [3.61, 7.68, 30.34], [3.46, 5.14, 30.21], [-7.76, 9.92, 30.06], [-8.89, 7.61, 29.85], [1.0, 8.62, 29.79], [-1.33, 4.02, 29.39], [-0.49, 6.59, 29.3], [1.99, 6.6, 28.77], [4.44, 6.58, 28.24], [0.27, 2.01, 28.2], [2.95, 4.53, 27.82], [-7.26, 9.12, 27.69], [-8.42, 6.78, 27.53], [0.49, 8.0, 27.38], [0.35, 5.46, 27.25], [3.03, 7.98, 26.86], [-1.14, 3.4, 26.83], [1.34, 3.39, 26.24], [-6.24, 10.55, 25.78], [-5.5, 13.07, 25.73], [-7.72, 8.46, 25.23], [-2.9, 2.38, 25.19], [1.02, 7.12, 25.16], [-0.09, 4.87, 24.84], [-0.27, 2.19, 24.8], [2.38, 4.4, 24.06], [3.21, 7.36, 24.41], [-9.51, 6.95, 23.64], [-1.81, 3.78, 23.45], [-6.11, 9.61, 22.82], [1.53, 8.6, 22.78], [1.28, 6.2, 22.95], [-0.12, 4.65, 21.91], [-1.01, 1.58, 22.53], [-9.96, 7.17, 21.01], [-8.68, 9.08, 22.58], [3.49, 6.16, 22.32], [-0.09, 7.18, 21.18], [-4.24, 9.33, 33.09], [-3.4, 11.61, 32.76], [-5.76, 7.5, 32.69], [-5.92, 4.73, 32.66], [-1.9, 9.4, 32.76], [-3.22, 7.22, 32.39], [-3.42, 4.74, 32.32], [-0.79, 7.05, 31.91], [0.21, 9.79, 31.81], [-7.42, 6.26, 31.36], [-4.98, 6.16, 30.73], [-4.07, 8.74, 30.62], [-1.43, 11.24, 30.34], [-1.57, 8.7, 30.21], [-2.72, 6.36, 30.06], [-3.85, 4.04, 29.85], [-4.04, 12.18, 29.79], [-6.36, 7.59, 29.39], [-5.53, 10.15, 29.3], [-3.05, 10.16, 28.77], [-0.6, 10.14, 28.24], [-4.76, 5.57, 28.2], [-2.09, 8.09, 27.82], [-2.23, 5.56, 27.69], [-3.39, 3.22, 27.53], [-4.54, 11.56, 27.38], [-4.69, 9.02, 27.25], [-2.01, 11.54, 26.86], [-6.18, 6.97, 26.83], [-3.76, 6.93, 26.28], [-1.25, 6.96, 25.87], [-0.32, 9.66, 25.65], [-2.75, 4.92, 25.32], [-7.95, 5.91, 25.18], [-4.27, 11.05, 24.42], [-5.15, 8.5, 24.84], [-5.45, 5.64, 24.84], [-2.69, 8.71, 24.92], [-1.85, 10.94, 24.12], [-4.3, 3.68, 23.61], [-6.64, 7.3, 23.33], [-1.15, 6.65, 23.48], [-7.79, 5.9, 21.92], [-3.74, 9.15, 22.73], [-5.01, 7.27, 21.24], [-5.45, 5.03, 22.05], [-1.1, 9.13, 22.67], [-2.83, 5.64, 21.79], [-3.77, 6.8, 23.62], [-4.83, 11.76, 21.98]], "relaxed_positions_A": [[-5.03, 6.94, 7.23], [-7.54, 6.5, 7.91], [-5.03, 11.38, 8.09], [-3.77, 8.88, 8.93], [-1.25, 8.88, 8.93], [-2.52, 11.57, 9.51], [-5.03, 13.32, 9.63], [-5.04, 10.67, 10.61], [-2.52, 7.1, 10.58], [-2.52, 9.83, 11.45], [-5.04, 7.99, 11.47], [-3.78, 12.46, 12.32], [-6.3, 5.33, 12.32], [-2.52, 8.01, 13.22], [-5.04, 9.79, 13.22], [-5.04, 7.12, 14.12], [-2.52, 10.69, 14.12], [-7.56, 6.23, 15.01], [-5.04, 11.58, 15.01], [-3.77, 8.9, 15.9], [-1.26, 8.9, 15.91], [-2.52, 11.57, 16.79], [-5.03, 13.35, 16.76], [-5.04, 10.68, 17.68], [-2.52, 7.12, 17.68], [-2.51, 9.76, 18.59], [-5.02, 8.01, 18.57], [-3.77, 12.47, 19.38], [-6.3, 5.35, 19.45], [-2.52, 7.95, 20.33], [-5.08, 9.86, 20.3], [-2.54, 10.62, 21.12], [-5.03, 14.07, 7.23], [2.53, 6.5, 7.91], [0.01, 4.25, 8.09], [-8.81, 8.88, 8.93], [-6.29, 8.88, 8.93], [2.52, 4.45, 9.51], [0.0, 6.2, 9.63], [0.0, 3.55, 10.61], [-7.55, 7.1, 10.58], [-7.56, 9.83, 11.45], [-0.0, 0.86, 11.47], [1.26, 5.33, 12.32], [-6.3, 12.46, 12.32], [-7.56, 8.01, 13.22], [0.0, 2.67, 13.22], [0.0, 0.0, 14.12], [2.52, 3.56, 14.12], [2.52, 6.23, 15.01], [0.0, 4.45, 15.01], [1.26, 1.79, 15.89], [-6.29, 8.91, 15.9], [2.52, 4.45, 16.78], [-0.0, 6.26, 16.79], [0.01, 3.58, 17.66], [-7.55, 7.15, 17.67], [-7.54, 9.82, 18.61], [-0.0, 0.9, 18.49], [1.21, 5.39, 19.38], [3.78, 5.36, 19.41], [-7.49, 7.99, 20.3], [0.09, 2.7, 20.26], [2.49, 3.9, 21.26], [0.01, 6.94, 7.23], [-2.51, 6.5, 7.91], [-5.03, 4.25, 8.09], [1.27, 8.88, 8.93], [-1.25, 1.75, 8.93], [-2.52, 4.45, 9.51], [-5.03, 6.2, 9.63], [0.0, 10.67, 10.61], [2.52, 7.1, 10.58], [-2.52, 2.7, 11.45], [-0.0, 7.99, 11.47], [-3.78, 5.33, 12.32], [-1.26, 5.33, 12.32], [2.52, 8.01, 13.22], [0.0, 9.79, 13.22], [0.0, 7.12, 14.12], [-2.52, 3.56, 14.12], [-2.52, 6.23, 15.01], [-5.04, 4.45, 15.01], [1.25, 8.9, 15.89], [-1.26, 1.78, 15.88], [-2.52, 4.44, 16.78], [-5.04, 6.24, 16.77], [-0.01, 10.67, 17.69], [2.52, 7.13, 17.64], [-2.51, 2.6, 18.53], [-0.01, 8.04, 18.65], [-3.82, 5.32, 19.38], [-1.29, 5.32, 19.4], [2.48, 7.78, 20.37], [0.05, 9.92, 20.41], [-2.42, 3.26, 21.04], [0.82, 5.79, 33.16], [1.66, 8.06, 32.83], [-0.7, 3.96, 32.77], [-0.86, 1.19, 32.74], [3.16, 5.86, 32.83], [1.85, 3.68, 32.46], [-8.43, 8.32, 32.39], [-5.8, 10.63, 31.98], [-4.8, 13.37, 31.88], [-2.36, 2.71, 31.44], [0.08, 2.62, 30.8], [0.99, 5.2, 30.69], [3.63, 7.69, 30.41], [3.49, 5.16, 30.28], [-7.73, 9.94, 30.13], [-8.87, 7.62, 29.92], [1.02, 8.64, 29.86], [-1.3, 4.04, 29.46], [-0.46, 6.61, 29.37], [2.01, 6.62, 28.84], [4.46, 6.6, 28.31], [0.3, 2.03, 28.28], [2.97, 4.55, 27.89], [-7.24, 9.14, 27.76], [-8.4, 6.8, 27.6], [0.52, 8.02, 27.45], [0.38, 5.48, 27.32], [3.05, 8.0, 26.94], [-1.12, 3.42, 26.9], [1.37, 3.4, 26.28], [-6.19, 10.58, 25.8], [-5.48, 13.08, 25.8], [-7.69, 8.47, 25.28], [-2.9, 2.39, 25.22], [1.03, 7.16, 25.18], [-0.06, 4.87, 24.88], [-0.26, 2.22, 24.82], [2.47, 4.49, 24.08], [3.23, 7.36, 24.44], [-9.52, 6.93, 23.67], [-1.83, 3.81, 23.46], [-6.08, 9.65, 22.87], [1.55, 8.64, 22.79], [1.27, 6.22, 22.94], [-0.1, 4.62, 21.94], [-1.01, 1.59, 22.54], [-9.97, 7.17, 21.01], [-8.64, 9.01, 22.58], [3.47, 6.18, 22.3], [-0.12, 7.18, 21.17], [-4.22, 9.35, 33.16], [-3.37, 11.63, 32.83], [-5.74, 7.52, 32.77], [-5.9, 4.75, 32.74], [-1.88, 9.42, 32.83], [-3.19, 7.24, 32.46], [-3.39, 4.76, 32.39], [-0.77, 7.07, 31.98], [0.23, 9.81, 31.88], [-7.39, 6.28, 31.44], [-4.96, 6.18, 30.8], [-4.04, 8.76, 30.69], [-1.41, 11.26, 30.41], [-1.55, 8.72, 30.28], [-2.7, 6.38, 30.13], [-3.83, 4.06, 29.92], [-4.01, 12.2, 29.86], [-6.34, 7.6, 29.46], [-5.5, 10.17, 29.37], [-3.02, 10.18, 28.84], [-0.57, 10.16, 28.31], [-4.74, 5.59, 28.28], [-2.06, 8.11, 27.89], [-2.2, 5.58, 27.76], [-3.36, 3.23, 27.6], [-4.52, 11.58, 27.45], [-4.66, 9.04, 27.32], [-1.98, 11.56, 26.94], [-6.16, 6.98, 26.9], [-3.74, 6.94, 26.35], [-1.23, 6.99, 25.92], [-0.33, 9.66, 25.71], [-2.73, 4.94, 25.38], [-7.95, 5.94, 25.24], [-4.26, 11.16, 24.29], [-5.13, 8.51, 24.89], [-5.46, 5.65, 24.91], [-2.7, 8.73, 24.93], [-1.83, 10.96, 24.13], [-4.31, 3.7, 23.66], [-6.62, 7.32, 23.35], [-1.17, 6.61, 23.51], [-7.81, 5.9, 21.97], [-3.73, 9.02, 22.68], [-5.04, 7.25, 21.21], [-5.48, 5.02, 22.08], [-1.11, 9.12, 22.68], [-2.85, 5.67, 21.81], [-3.8, 6.76, 23.67], [-4.87, 11.78, 21.9]], "largest_force_eV_per_A": 0.075}, "notes_on_the_results": {"warnings": ["The joined cell has rearranged, moving an atom of Cu in CuAl by 2.5 Å, and another search could end elsewhere."]}, "run_times": ["structure search with the learned potential PET-MAD and D3 (196 atoms): 1,269 s on 16 vCPUs (AMD EPYC).", "r²SCAN+rVV10 relaxation of a slab in our DFT code, 7 runs (96 to 196 atoms): 95 to 820 s each on 16 vCPUs (AMD EPYC, Intel Xeon).", "r²SCAN+rVV10 single point of a slab in our DFT code, 3 runs (196 atoms): 334 to 388 s each on 60 vCPUs (AMD EPYC, Intel Xeon).", "r²SCAN+rVV10 single point of a slab in our DFT code, 4 runs (96 to 100 atoms): 140 to 232 s each on 16 vCPUs (AMD EPYC, Intel Xeon)."]}